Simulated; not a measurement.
{"formula": "MgTa2O6", "space_group": "P4_2/mnm", "property": "lattice thermal conductivity", "of": {"temperature_K": 600}, "method": {"name": "the phonons' Boltzmann equation with three-phonon, four-phonon and isotope scattering, and wave-like tunnelling between branches, on forces from r²SCAN", "program": "The DFT code, phono3py 4.13 and FourPhonon 1.3, with our own scripts for the force constants", "known_error": "In our test of r²SCAN near 300 K on 7 crystals with such strongly damped phonons, it was typically a factor of 1.4 from the measured value, and mostly too low."}, "notes": ["The conductivity is a mean over directions, for the perfect lattice as it is at 0 K, whether or not that survives to this temperature.", "The force constants were fitted to the forces in 66 randomly displaced supercells, with Born charges found by perturbation theory with r²SCAN.", "The strongest bonds set the cubic forces' share, which says little of a loosely held atom.", "The carriers' medians are weighted by the heat that each mode carries, and that of the free path needn't be the product of the other two. These medians follow whichever modes still carry the heat, so more scattering can raise them.", "Branches are counted from the lowest at each wavevector.", "The phonons' mesh has 405 wavevectors, and a listed mode's share of the heat is that of all its equivalent wavevectors together. The modes nearest Γ also stand for the longer waves that the mesh misses, so their shares, and those of the lowest frequencies, depend on the mesh. The four-phonon rates are sampled at random, so the lifetime and share of a mode that is scattered mostly that way can be far off.", "Tunnelling between branches is in the conductivity, and is left out of the shares of the heat and of the medians. Tunnelling isn't calculated again for any figure in grains, with one isotope or without four-phonon scattering.", "The grains' walls are taken to scatter every phonon.", "Wavevectors q are in the reciprocal axes of the conventional cell.", "The values leave out spin–orbit coupling.", "The remaining notes are on the crystal's structure and ground state.", "A real form can lie above another if it is made at high pressure or temperature. DFT can also misrank two forms, as r²SCAN puts rutile above anatase, and hcp Co above bcc.", "In a wide-gap oxide of Ti, V, Nb, Ta, Mo or W, the gap in r²SCAN is typically 0 to 15% below the measured edge of absorption, by our tests."], "caution": "Some of these results are doubtful; see the notes after them.", "structure": {"cell": {"a": 4.724, "c": 9.191}, "sites": [["Mg", "2a", 0, 0, 0], ["Ta", "4e", 0, 0, 0.3322], ["O", "4f", 0.3106, 0.3106, 0], ["O", "8j", 0.2977, 0.2977, 0.3244]], "relaxed_in": "r²SCAN", "starting_structure": "a measured one from the Crystallography Open Database"}, "values": {"conductivity_W_per_m_K": 3.3, "conductivity_by_axis_W_per_m_K": {"a": 3.3, "b": 3.3, "c": 3.2}, "isotopically_pure_conductivity_W_per_m_K": 3.3, "conductivity_in_100_nm_grains_W_per_m_K": 2.7, "lattice_thermal_diffusivity_mm2_per_s": 0.98, "isochoric_heat_capacity_MJ_per_m3_K": 3.34, "heat_carriers": {"median_free_path_nm": 8.3, "median_speed_km_per_s": 3.1, "median_lifetime_ps": 2.4, "percent_of_heat_capacity_that_carries_half_the_heat": 0.97}, "frequency_below_which_heat_is_carried_cm-1": {"50%": 72, "90%": 271}, "percent_of_heat_by_frequency_cm-1": {"0 to 50": 26, "50 to 100": 43, "100 to 150": 10, "150 to 200": 6, "200 to 250": 4, "250 to 300": 4, "300 to 350": 2, "350 to 400": 1, "over 400": 5}, "percent_of_heat_by_branch": {"1": 14, "2": 7, "3": 15, "4": 10, "5": 27, "6": 2, "7 to 54": 24}, "modes_that_carry_the_most_heat": [{"branch": 1, "at": "q = (1/9, 0, 0)", "equivalent_wavevectors": 4, "frequency_cm-1": 27, "speed_km_per_s": 3.4, "lifetime_ps": 43, "percent_of_heat": 7.5}, {"branch": 5, "at": "q = (1/9, 0, 0)", "equivalent_wavevectors": 4, "frequency_cm-1": 45, "speed_km_per_s": 5.6, "lifetime_ps": 16, "percent_of_heat": 7.4}, {"branch": 5, "at": "q = (1/9, 0, 1/5)", "equivalent_wavevectors": 8, "frequency_cm-1": 68, "speed_km_per_s": 6.0, "lifetime_ps": 6.8, "percent_of_heat": 6.1}, {"branch": 5, "at": "q = (0, 0, 1/5)", "equivalent_wavevectors": 2, "frequency_cm-1": 52, "speed_km_per_s": 6.9, "lifetime_ps": 18, "percent_of_heat": 5.8}, {"branch": 1, "at": "q = (1/9, 1/9, 0)", "equivalent_wavevectors": 4, "frequency_cm-1": 27, "speed_km_per_s": 2.2, "lifetime_ps": 46, "percent_of_heat": 3.0}, {"branch": 3, "at": "q = (2/9, 1/9, 0)", "equivalent_wavevectors": 8, "frequency_cm-1": 54, "speed_km_per_s": 4.9, "lifetime_ps": 5.7, "percent_of_heat": 2.7}, {"branch": 1, "at": "q = (0, 0, 1/5)", "equivalent_wavevectors": 2, "frequency_cm-1": 24, "speed_km_per_s": 3.0, "lifetime_ps": 30, "percent_of_heat": 1.9}, {"branch": 2, "at": "q = (0, 0, 1/5)", "equivalent_wavevectors": 2, "frequency_cm-1": 24, "speed_km_per_s": 3.0, "lifetime_ps": 30, "percent_of_heat": 1.9}], "heat_capacity_weighted_anharmonic_linewidth_percent_of_frequency": 7.8, "cubic_forces_at_classical_thermal_displacements_percent_of_harmonic": 20, "four_phonon_percent_of_heat_carrying_phonons_scattering": 20, "tunnelling_percent_of_conductivity": 24}, "ground_state": {"method": "r²SCAN", "program": "dft", "energy_above_hull_meV_per_atom": 6, "magnetic_order": "none"}, "notes_on_the_results": {"notes": ["The conductivity would be 29% higher without four-phonon scattering, and unchanged in the relaxation-time approximation.", "Our own correction for the longest sound waves, which phono3py's mesh samples poorly, gives 11% of the conductivity.", "At 600 K its phonons are strongly damped. Heat then also shifts their frequencies, which is left out, and can change the value by a third or more.", "A separate calculation of its harmonic spectrum, by frozen waves, found no imaginary mode at its own wavevectors.", "The remaining notes are on the crystal's structure and ground state.", "The crystal lies 6 meV per atom above another structure of this formula, one built by analogy with a form of CdTa₂O₆, in space group Pbcn."]}, "run_times": {"this_property": ["Drawing of randomly displaced supercells: 2 s on 4 vCPUs (AMD EPYC).", "r²SCAN single point, 20 runs: from 21 s (54 atoms, 6 k-points) to 44 s (54 atoms, 2×2×2 k-mesh) on 4 vCPUs, summing to 11 min.", "r²SCAN single point, 50 runs: from 8 s (54 atoms, 12 k-points) to 33 s (90 atoms, 6 k-points) on 16 vCPUs, summing to 14 min.", "r²SCAN DFPT permittivity and Born charges with their ground state (18 atoms, 75 k-points, 144-point k-mesh for the field's response in a reduced basis): 88 s on 16 vCPUs (AMD EPYC).", "phono3py and FourPhonon, phonon Boltzmann transport with three-phonon scattering and randomly sampled four-phonon processes, after a fit of force constants to given forces (18 atoms, 405 three-phonon q-points): 4.1 min on 16 vCPUs (AMD EPYC).", "Together these used 5.9 vCPU-hours."]}}